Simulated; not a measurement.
{"formula": "La2Co2Br", "space_group": "P-6m2", "property": "electric field gradients and quadrupole couplings", "method": {"name": "r²SCAN", "program": "dft", "known_error": "In our tests on 74 crystals, none a known magnet or with a U, 83 quadrupole couplings lay typically 10% from the measured ones, but small ones can be far off, and in four salts with nearly degenerate d orbitals Fe's Mössbauer splittings were mostly 1.6 to 3 times too large."}, "notes": ["The gradients are for atoms at rest. Vzz is the tensor's principal value of largest size. A coupling is the size of eQVzz/h, for the isotope's tabulated quadrupole moment Q (Stone, IAEA, INDC(NDS)-0833, 2021). A site's number counts its element's sites in the structure's order.", "The gradients are those of the magnetic state, whose order, uneven filling of the orbitals or slight distortion can give a site a gradient or an asymmetry that the structure's symmetry forbids. Where it makes a site's atoms differ, the largest is given. An NQR line leaves out the hyperfine field of that order, which would split it.", "The remaining notes are on the crystal's structure and ground state.", "r²SCAN can give a metal moments that are too large, or that the real one lacks, and can choose the wrong order."], "caution": "Some of these results are doubtful; see the notes after them.", "structure": {"cell": {"a": 4.068, "c": 8.678}, "sites": [["La", "2g", 0, 0, 0.2219], ["Co", "1c", "1/3", "2/3", 0], ["Co", "1e", "2/3", "1/3", 0], ["Br", "1d", "1/3", "2/3", 0.5]], "relaxed_in": "r²SCAN", "starting_structure": "a calculated one, made by putting other elements into a structure from the Materials Project or the Crystallography Open Database and relaxing it with the learned potential PET-OMat"}, "values": {"sites": {"La": {"Vzz_1e21_V_per_m2": -1.72, "asymmetry": 0.0, "isotope": "139La", "quadrupole_coupling_size_MHz": 8.56, "highest_NQR_line_MHz": 1.83}, "Co1": {"Vzz_1e21_V_per_m2": 4.25, "asymmetry": 0.0, "isotope": "59Co", "quadrupole_coupling_size_MHz": 43.2, "highest_NQR_line_MHz": 9.25}, "Co2": {"Vzz_1e21_V_per_m2": 4.25, "asymmetry": 0.0, "isotope": "59Co", "quadrupole_coupling_size_MHz": 43.1, "highest_NQR_line_MHz": 9.24}, "Br": {"Vzz_1e21_V_per_m2": 4.57, "asymmetry": 0.0, "Vzz_axis": "along c", "isotope": "79Br", "quadrupole_coupling_size_MHz": 34.1, "highest_NQR_line_MHz": 17.1}}}, "ground_state": {"method": "r²SCAN", "program": "dft", "energy_above_hull_meV_per_atom": 0, "magnetic_order": "ferromagnetic", "kind_of_order_is_decided_in_this_method": false}, "notes_on_the_results": {"notes": ["By Löwdin's projections, Br's p orbital along the axis of Vzz holds 1.76 electrons, and the two across it 1.83 each on average. These counts move charge from anions to cations, so they compare only between sites with like neighbours, and to about 0.03 electron. In our tests an imbalance of under 0.2 electron followed the gradient poorly.", "At La, Co1 and Co2, a coarser mesh of k-points may change the gradient by up to a quarter, or by 0.04 × 10²¹ V/m² where it is small.", "The remaining notes are on the crystal's structure and ground state.", "The magnetic order is undecided, since the lowest states are too close to rank with confidence."]}, "run_times": {"this_property": ["r²SCAN single point with electric field gradients (5 atoms, 4,000 k-points, spin-polarised): 95 s on 16 vCPUs (Intel Xeon).", "r²SCAN single point with electric field gradients (5 atoms, 2,048 k-points, spin-polarised): 3.8 min on 4 vCPUs (Intel Xeon).", "r²SCAN single point (5 atoms, 864 k-points, spin-polarised): 1.8 min on 4 vCPUs (Intel Xeon).", "Together these used 48 vCPU-minutes."]}}